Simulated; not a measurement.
{"film": "amorphous Si₂N₂O", "guest": "Fe", "charge": "0", "method": "Plane-wave PAW DFT in our DFT code, at Γ, in fixed periodic cells with one added atom of the guest. Many starts were proposed by a learned potential, and r²SCAN found every structure here, with a cutoff of 330 eV, coarse grids and a held total spin. Energies are single points at those structures, with a free spin and the program's search for lower electronic states, in r²SCAN, r²SCAN+rVV10 and PBEsol at 570 eV, and in HSE06 and DD-PBE0 at 510 eV. (The cutoffs are smooth, and the program's warnings quote their upper ends, 10% higher.) Another method may prefer another site, spin or path than r²SCAN's. DD-PBE0 is PBE0 with 1/ε∞ of exact exchange, here 0.3. A full shell with a wide gap was tested for a magnetic state only in r²SCAN. There is no spin–orbit coupling, and no thermal or zero-point term. A cell's highest filled and lowest empty Kohn–Sham levels are given where they lie at the guest, shifted for its images, which can put them outside the gap.", "cells": "The film is modelled by 6 periodic cells, with no surface, which were chosen from 32 for a low energy, a wide gap and few dangling bonds. First the learned potential PET-MAD-S 1.6 quenched 1 from the melt at a median rate of about 60 K/ps, with springs to keep hot anions from pairing; learned NEP potentials quenched 5 from the melt at a median rate of about 4 K/ps and a chosen density, with springs against gas molecules, and the learned PET-MAD-S 1.6 annealed those. r²SCAN, in an earlier build of our DFT code, then aged each by keeping whichever of over 100 local disturbances lowered it, and r²SCAN+rVV10 relaxed it to zero stress. This record uses 3 of them.", "check_against_measurements": "This film and charge haven't been checked. In the method's main check, which it missed, singly charged ions' barriers in SiO₂ and As₂Se₃ were about a quarter too low. Six looser comparisons were from 56% too low to 31% too high, and four disputed or doubtful measurements were missed by factors of 2 to 9.", "known_errors": "Cells' barriers scatter by a median 21% of their mean. A missed chain leaves a barrier too high, and a missed site too low. Searched twice as hard from another seed, 11 barriers under 2.8 eV moved by a mean of 7% (37% at worst). Higher ones are usually too high: 11 moved by a mean of 12% (39% at worst), mostly downwards. The RPA, at r²SCAN's structures, differed from 113 full shells' barriers by a mean of 4%, and VASP's r²SCAN from 14 barriers by 1%. In cells four times as large, 9 barriers at charge +1 moved by a mean of 1.4%, and 3 other saddles weren't found again. Real films have rarer and deeper traps, and other defects, than a few small cells do.", "film_alone": {"atoms_in_a_cell": {"N": 44, "O": 22, "Si": 44}, "density_g_per_cm3": 2.84, "r²SCAN_permittivity_at_Γ_as_a_median_of_three_cells": {"static": 6.3, "optical": 3.3}, "gap_at_Γ_eV": {"r²SCAN": 3.74, "r²SCAN+rVV10": 3.68, "PBEsol": 3.19, "HSE06": 4.68, "DD-PBE0": 5.89}, "flaws_summed_over_these_cells": {"O with 3 bonds": 1, "Si with 5 bonds": 1, "N with 4 bonds": 1, "N with 2 bonds": 1}}, "definitions": "A cell's barrier is the highest top on the lowest chain of hops found that takes the guest from its lowest site to a site at least 10 Å away, and counts from the lowest site. The search, in r²SCAN, pulled the guest from the low sites in many directions, ran elastic bands between some of them, converged the saddles that mattered, and relaxed to both sides of each. The other methods were run only at the first site and r²SCAN's one or two highest tops, so they can miss their own highest. It's that atom's own barrier, with no field and no other defect. The charge is the whole cell's, and the barrier has no correction for its images. The film's strain energy is that of its atoms as they stand, with the guest taken away, over the untouched film. Its lasting change compares the last site with the first, each emptied and relaxed. Two of the film's atoms count as bonded up to 0.33 Å over their covalent radii's sum, unless both are Si, Ge, B or P and they share two or more N, O or C neighbours. A bond is listed as broken or made only if their distance also changes by over 0.5 Å, and a metal's contacts with metals, Si or Ge aren't listed.", "this_charge's_mean_energy_over_the_stablest_at_mid-gap_eV": {"r²SCAN": 0.0, "HSE06": 0.0}, "mean_barrier_eV": {"r²SCAN": 2.88, "r²SCAN+rVV10": 2.85, "PBEsol": 3.02, "HSE06": 2.74, "DD-PBE0": 2.74}, "methods_spread_percent_of_r²SCAN's": 10, "methods_agree_on_the_cells'_order": false, "rates": {"about": "log₁₀ of the rate a second of such a move, from each method's mean barrier, with an assumed prefactor of 10¹³ a second, no field, and the film and the charge unchanged. An error of 0.2 eV is 1.5 powers of ten at 400 °C.", "100 °C": {"r²SCAN": -25.9, "r²SCAN+rVV10": -25.5, "PBEsol": -27.8, "HSE06": -24.0, "DD-PBE0": -24.0, "r²SCAN's_slowest_and_fastest_cells": [-31.5, -19.2]}, "400 °C": {"r²SCAN": -8.6, "r²SCAN+rVV10": -8.3, "PBEsol": -9.6, "HSE06": -7.5, "DD-PBE0": -7.5, "r²SCAN's_slowest_and_fastest_cells": [-11.7, -4.9]}}, "by_cell": {"cell 1": {"search": "3 paths that a learned potential proposed, 190 pulls and 8 bands met 85 sites and 22 converged saddles, in 7,373 force calls, of which the last 3,592 gained little or nothing.", "barrier_eV": {"r²SCAN": 2.39, "r²SCAN+rVV10": 2.38, "PBEsol": 2.86, "HSE06": 2.02, "DD-PBE0": 1.93}, "r²SCAN": {"lowest_site": {"film's_bonds_changed": "none", "neighbours_Å": "N 1.99, N 2.05, Si 2.23, Si 2.36", "guest's_Bader_charge_e": 0.33, "cell's_moment_μB": 2.0, "guest's_Hirshfeld_moment_μB": 2.16, "highest_filled_level": {"over_the_film's_valence_edge_eV": 1.45, "share_on_the_guest": 0.83}, "lowest_empty_level": {"over_the_film's_valence_edge_eV": 3.49, "share_on_the_guest": 0.7}, "film's_strain_energy_eV": 1.33, "atoms_within_3.6_Å_of_the_guest_xyz": "N -1.34 -1.16 -0.91; N 1.59 1.29 -0.20; Si 0.81 0.77 -1.92; Si -2.28 0.44 -0.41; O -0.35 0.10 2.59; N -2.07 1.71 0.91; N 2.15 -0.35 1.82; Si -0.54 -1.53 -2.48; Si 2.98 0.59 0.59; Si 1.16 0.65 2.80; N -0.25 0.01 -3.12; Si 1.13 2.97 -0.57; Si -1.76 -2.71 -0.20; N 0.43 2.46 -2.06; O -0.48 -3.18 0.70; N 0.95 -2.32 -2.17; O 2.26 0.14 -2.53; N -3.40 -0.38 0.69"}, "highest_top": {"distance_from_the_lowest_site_Å": 7.3, "film's_bonds_changed_since_then": "none", "neighbours_Å": "O 2.13, O 2.19, N 2.33, N 2.52, Si 2.57", "guest's_Bader_charge_e": 0.86, "cell's_moment_μB": 4.0, "guest's_Hirshfeld_moment_μB": 2.9, "film's_strain_energy_eV": 1.68, "atoms_within_3.6_Å_of_the_guest_xyz": "O 0.29 -1.68 1.27; O 1.87 1.12 -0.09; N -1.47 -1.67 -0.68; N 0.32 0.45 -2.46; Si -0.90 -0.78 -2.28; Si 1.87 0.62 -1.72; Si -1.20 -2.35 0.92; N 2.32 -1.03 -1.59; N -2.93 0.06 0.81; Si -2.87 -0.69 -0.75; N -2.31 0.32 -2.05; O -0.33 2.78 1.63; N -2.20 2.51 -0.36; Si 1.62 -2.65 1.52"}, "hops": [{"top_eV": 2.27, "neighbours_at_the_top_Å": "O 1.82, N 1.97, O 2.09, Si 2.21, Si 2.25", "next_site_eV": 1.51, "neighbours_there_Å": "O 2.00, O 2.15, N 2.29, Si 2.33, Si 2.39", "guest_moves_Å": 4.5, "film's_largest_move_Å": 0.4, "lesser_sites_passed": 3}, {"top_eV": 2.34, "neighbours_at_the_top_Å": "O 2.01, O 2.10", "next_site_eV": 1.89, "neighbours_there_Å": "O 2.18, O 2.20, O 2.24", "guest_moves_Å": 1.8, "film's_largest_move_Å": 0.3, "lesser_sites_passed": 1}, {"top_eV": 2.39, "neighbours_at_the_top_Å": "O 2.13, O 2.19, N 2.33, N 2.52, Si 2.57", "next_site_eV": 0.1, "neighbours_there_Å": "N 1.97, N 2.00, Si 2.21, O 2.50", "guest_moves_Å": 3.6, "film's_largest_move_Å": 0.4}, {"top_eV": 1.48, "neighbours_at_the_top_Å": "N 1.86, Si 2.23, O 2.32", "next_site_eV": 1.48, "neighbours_there_Å": "N 1.85, Si 2.22, O 2.30", "guest_moves_Å": 1.6, "film's_largest_move_Å": 0.3}], "film's_bonds_changed_at_the_end": {"broken": {"Si–N": 1}}, "lasting_change_in_the_film_eV": 0.0}}, "cell 2": {"search": "12 paths that a learned potential proposed, 468 pulls (70 of them drawing together atoms of the film that had lost a bond) and 13 bands met 142 sites and 57 converged saddles, in 17,043 force calls, of which the last 7,320 gained little or nothing.", "barrier_eV": {"r²SCAN": 2.97, "r²SCAN+rVV10": 2.95, "PBEsol": 2.53, "HSE06": 3.14, "DD-PBE0": 3.26}, "r²SCAN": {"lowest_site": {"film's_bonds_changed": {"broken": {"Si–N": 1, "Si–O": 2}, "made": {"Si–Si": 1}}, "neighbours_Å": "O 1.85, O 1.93, N 1.98", "cell's_moment_μB": 4.0, "guest's_Hirshfeld_moment_μB": 3.55, "highest_filled_level": {"over_the_film's_valence_edge_eV": 1.78, "share_on_the_guest": 0.91}, "lowest_empty_level": {"over_the_film's_valence_edge_eV": 3.67, "share_on_the_guest": 0.79}, "film's_strain_energy_eV": 6.04, "atoms_within_3.6_Å_of_the_guest_xyz": "O -0.22 -0.65 1.72; O -0.10 0.47 -1.86; N 1.94 -0.32 -0.25; Si 0.48 -0.58 -2.91; N -2.83 0.86 -0.78; Si 2.61 0.47 -1.56; O 0.59 -2.08 -2.22; Si 2.98 -0.87 0.95; Si -0.48 -2.04 2.48; N -1.22 3.29 0.04; O 2.65 -0.08 2.33"}, "highest_top": {"distance_from_the_lowest_site_Å": 4.4, "film's_bonds_changed_since_then": {"broken": {"Si–O": 1, "Si–Si": 1}, "made": {"Si–N": 1, "Si–O": 2}}, "neighbours_Å": "O 2.10, O 2.21, N 2.27, Si 2.41, N 2.45", "guest's_Bader_charge_e": 0.85, "cell's_moment_μB": 4.0, "guest's_Hirshfeld_moment_μB": 2.93, "highest_filled_level": {"over_the_film's_valence_edge_eV": 1.26, "share_on_the_guest": 0.81}, "lowest_empty_level": {"over_the_film's_valence_edge_eV": 3.0, "share_on_the_guest": 0.81}, "film's_strain_energy_eV": 2.57, "atoms_within_3.6_Å_of_the_guest_xyz": "O -0.73 -1.91 0.48; O -1.52 1.20 -1.07; N 1.17 1.27 -1.47; Si 2.31 0.16 -0.69; N -0.66 1.78 1.56; Si -0.41 1.29 -2.29; Si -1.83 1.98 0.36; O -0.66 -0.62 2.63; Si -0.17 -2.02 2.01; N 2.63 0.87 0.98; N -0.54 -2.22 -2.01; O 1.46 -1.99 1.81; N 2.39 -1.53 -1.22; Si -0.47 0.94 3.04; Si -1.26 -2.98 -0.69; Si 1.23 -2.31 -2.30"}, "hops": [{"top_eV": 2.46, "top_is": "the highest point of a pull or a band, as no saddle converged", "neighbours_at_the_top_Å": "O 1.88, N 2.00, O 2.23", "next_site_eV": 2.27, "neighbours_there_Å": "O 1.88, N 2.08, N 2.35, N 2.36", "guest_moves_Å": 1.6, "film's_largest_move_Å": 1.0}, {"top_eV": 2.76, "neighbours_at_the_top_Å": "O 1.86, N 2.19, N 2.25, O 2.44", "next_site_eV": 0.81, "neighbours_there_Å": "O 1.83, N 2.15, N 2.18, O 2.26, O 2.49", "guest_moves_Å": 0.8, "film's_largest_move_Å": 1.1}, {"top_eV": 2.46, "neighbours_at_the_top_Å": "O 2.34, N 2.37, O 2.42, N 2.60", "next_site_eV": 2.25, "neighbours_there_Å": "N 2.01, O 2.19, O 2.27", "guest_moves_Å": 3.3, "film's_largest_move_Å": 0.6, "lesser_sites_passed": 1}, {"top_eV": 2.97, "neighbours_at_the_top_Å": "O 2.10, O 2.21, N 2.27, Si 2.41, N 2.45", "next_site_eV": 2.35, "neighbours_there_Å": "N 1.76, O 1.87, Si 2.29", "guest_moves_Å": 4.9, "film's_largest_move_Å": 0.4, "lesser_sites_passed": 4}, {"top_eV": 2.88, "neighbours_at_the_top_Å": "O 2.06, N 2.21, Si 2.39, N 2.52, N 2.62", "next_site_eV": 2.71, "neighbours_there_Å": "O 2.12, N 2.13, N 2.62", "guest_moves_Å": 4.6, "film's_largest_move_Å": 0.4, "lesser_sites_passed": 3}, {"top_eV": 2.94, "neighbours_at_the_top_Å": "O 2.08, N 2.16, Si 2.52", "next_site_eV": 2.6, "neighbours_there_Å": "N 2.26, O 2.31, O 2.40, Si 2.43, N 2.47, N 2.49", "guest_moves_Å": 4.4, "film's_largest_move_Å": 0.2, "lesser_sites_passed": 3}], "film's_bonds_changed_at_the_end": {"broken": {"Si–O": 1, "Si–Si": 1}, "made": {"Si–N": 1, "Si–O": 2}}, "lasting_change_in_the_film_eV": 0.0}}, "cell 3": {"search": "26 paths that a learned potential proposed, 1084 pulls (248 of them drawing together atoms of the film that had lost a bond) and 18 bands met 282 sites and 115 converged saddles, in 32,625 force calls, of which the last 7,430 gained little or nothing. It had gone on from a lower site that was found after it first ended.", "barrier_eV": {"r²SCAN": 3.3, "r²SCAN+rVV10": 3.23, "PBEsol": 3.67, "HSE06": 3.06, "DD-PBE0": 3.02}, "r²SCAN": {"lowest_site": {"film's_bonds_changed": {"broken": {"Si–N": 4, "Si–O": 2}, "made": {"Si–N": 3, "Si–O": 1}}, "neighbours_Å": "N 1.78, N 1.93, O 2.13, Si 2.27, Si 2.39", "guest's_Bader_charge_e": 0.59, "cell's_moment_μB": 2.0, "guest's_Hirshfeld_moment_μB": 2.05, "highest_filled_level": {"over_the_film's_valence_edge_eV": 0.18, "share_on_the_guest": 0.78}, "lowest_empty_level": {"over_the_film's_valence_edge_eV": 2.06, "share_on_the_guest": 0.74}, "film's_strain_energy_eV": 4.49, "atoms_within_3.6_Å_of_the_guest_xyz": "N 1.62 0.71 -0.19; N -1.19 -1.48 0.33; O 0.62 -1.00 -1.77; Si -1.43 1.71 0.42; Si -0.22 0.53 2.32; Si 1.37 1.36 -1.79; Si -0.15 -2.28 1.42; N -1.86 0.94 1.89; N 0.37 -1.11 2.64; Si 1.03 -2.44 -1.27; Si -1.78 -2.08 -1.12; N 1.17 -2.77 0.40; Si 2.64 1.29 1.04; O -0.59 3.08 0.73; N 0.20 1.10 -3.03; O 1.03 2.90 -1.37; N -1.95 -1.10 -2.53; O -2.70 2.31 -0.43; Si 0.87 3.48 0.12; Si -0.67 -0.32 -3.52"}, "highest_top": {"distance_from_the_lowest_site_Å": 3.7, "film's_bonds_changed_since_then": {"made": {"Si–N": 2, "Si–O": 1}}, "neighbours_Å": "O 2.09, N 2.18, O 2.29, O 2.34", "guest's_Bader_charge_e": 0.83, "cell's_moment_μB": 4.0, "guest's_Hirshfeld_moment_μB": 2.83, "highest_filled_level": {"over_the_film's_valence_edge_eV": 1.81, "share_on_the_guest": 0.85}, "film's_strain_energy_eV": 3.18, "atoms_within_3.6_Å_of_the_guest_xyz": "O -2.09 0.05 0.00; N -0.41 2.02 -0.72; O -0.91 -2.09 -0.14; O 1.45 -1.55 1.00; Si 1.00 2.49 0.21; N 0.85 1.81 1.88; Si -2.09 1.81 0.07; N 0.89 0.59 -2.60; Si -2.36 -1.42 0.67; Si 0.48 -2.78 0.37; Si 2.40 0.63 -1.76; O 2.27 1.91 -0.72; N 2.91 -0.80 -0.96; Si 2.97 -0.96 0.69; Si -0.04 2.06 -2.48; O 0.42 -2.03 -2.69; N -2.15 1.50 2.19; N -1.90 -2.01 2.19; O 3.18 0.46 1.47; Si -0.67 2.06 2.84"}, "hops": [{"top_eV": 1.38, "neighbours_at_the_top_Å": "N 1.78, N 1.91, Si 2.21, O 2.22, Si 2.38, Si 2.42", "next_site_eV": 0.29, "neighbours_there_Å": "N 1.76, O 1.91, N 2.12, Si 2.21, Si 2.33", "guest_moves_Å": 0.5, "film's_largest_move_Å": 1.3}, {"top_eV": 3.3, "neighbours_at_the_top_Å": "O 2.09, N 2.18, O 2.29, O 2.34", "next_site_eV": 1.75, "neighbours_there_Å": "N 1.95, O 2.06, Si 2.15, O 2.21, O 2.48", "guest_moves_Å": 5.5, "film's_largest_move_Å": 1.7, "lesser_sites_passed": 7}, {"top_eV": 2.73, "neighbours_at_the_top_Å": "N 1.94, O 2.04, Si 2.14, O 2.19, O 2.51", "next_site_eV": 1.56, "neighbours_there_Å": "N 1.93, O 1.98, Si 2.15, O 2.16", "guest_moves_Å": 0.1, "film's_largest_move_Å": 1.3, "lesser_sites_passed": 1}, {"top_eV": 3.25, "neighbours_at_the_top_Å": "Si 2.22, O 2.27, N 2.31, O 2.34, Si 2.39, N 2.50", "next_site_eV": 2.0, "neighbours_there_Å": "N 2.01, N 2.09, Si 2.27, O 2.34", "guest_moves_Å": 3.2, "film's_largest_move_Å": 0.9, "lesser_sites_passed": 1}, {"top_eV": 3.06, "neighbours_at_the_top_Å": "N 1.86, N 2.07, O 2.12, Si 2.23, N 2.32", "next_site_eV": 1.29, "neighbours_there_Å": "N 1.93, N 2.17, N 2.35, Si 2.40, Si 2.41", "guest_moves_Å": 4.8, "film's_largest_move_Å": 1.0, "lesser_sites_passed": 5}, {"top_eV": 2.59, "neighbours_at_the_top_Å": "N 2.18, N 2.24, Si 2.40, Si 2.40", "next_site_eV": 2.58, "neighbours_there_Å": "N 2.19, N 2.30, Si 2.38, Si 2.49", "guest_moves_Å": 2.2, "film's_largest_move_Å": 0.3}], "film's_bonds_changed_at_the_end": {"broken": {"Si–N": 3, "Si–O": 2}, "made": {"Si–N": 4, "Si–O": 3}}, "lasting_change_in_the_film_eV": -0.25}}}, "doubts": ["Some of these results are doubtful; see the notes after them."], "notes_on_the_results": {"doubts": ["At the highest top in cell 1, in r²SCAN, r²SCAN+rVV10, PBEsol and HSE06, an electron lies in the film, away from the guest.", "At the highest top in cell 1, in DD-PBE0, much of the spin lies in the film, away from the guest.", "At the highest top in cell 1, the state in r²SCAN, r²SCAN+rVV10, PBEsol, HSE06 and DD-PBE0 has a moment of about 4 μB, but the structure was found with 2.", "At the highest top in cell 2, in r²SCAN, r²SCAN+rVV10, PBEsol, HSE06 and DD-PBE0, much of the spin lies in the film, away from the guest.", "At the lowest site in cell 2, the guest binds to or undoes a flaw of the cell's own (Si with 5 bonds), which may hold some of the charge, and may be rarer in a real film.", "At the highest top in cell 3, in r²SCAN, r²SCAN+rVV10, PBEsol, HSE06 and DD-PBE0, much of the spin lies in the film, away from the guest.", "At the highest top in cell 3, the state in r²SCAN, r²SCAN+rVV10, PBEsol, HSE06 and DD-PBE0 has a moment of about 4 μB, but the structure was found with 2.", "At the lowest site in cell 3, the guest binds to or undoes a flaw of the cell's own (N with 2 bonds), which may hold some of the charge, and may be rarer in a real film."]}, "run_times": ["further relaxations at one charge, in r²SCAN at the searches' cutoff, in our DFT code, 3 runs (111 atoms): 145 to 191 s each on one H100.", "a stretch of the search for hops, in r²SCAN at the searches' cutoff, in our DFT code, 10 runs (111 atoms): 54 to 4,234 s each on one H100.", "searches for saddles and their ends with a learned potential, and not DFT, 8 runs (111 atoms): 323 to 636 s each on one shared H100.", "saddles from proposed paths, in r²SCAN at the searches' cutoff, in our DFT code, 4 runs (111 atoms): 202 to 746 s each on one H100.", "single points in r²SCAN, with the search for lower states, in our DFT code, 11 runs (110 to 111 atoms): 80 to 1,059 s each on 8 vCPUs (AMD EPYC 9755).", "single points in r²SCAN, then r²SCAN+rVV10, then PBEsol, with the search for lower states, in our DFT code, 9 runs (111 atoms): 196 to 484 s each on 8 vCPUs (AMD EPYC 9755).", "single points in HSE06, then DD-PBE0, with the search for lower states, in our DFT code, 9 runs (111 atoms): 36 to 66 s each on one H100.", "relaxations of the film with the guest taken out, in r²SCAN at the searches' cutoff, in our DFT code, 4 runs (110 atoms): 134 to 261 s each on 4 vCPUs (AMD EPYC 9755).", "bands that could complete a lower chain, in r²SCAN at the searches' cutoff, in our DFT code (111 atoms): 99 s on one H100."]}